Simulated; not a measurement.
{"formula": "NaCaGdF6", "space_group": "P3", "property": "Bader charges", "method": {"name": "r²SCAN, with Bader's analysis of the density", "program": "our DFT code", "known_error": "In our tests on over 100 crystals, our DFT code's and VASP's mean charges of an element differed by 0.01 e in the median, and by about 0.3 e at most, in perchlorates, where our DFT code's match a calculation with all the electrons."}, "notes": ["A Bader charge is not an oxidation state: in a salt it's usually smaller, and in an alloy it also counts how the atoms share the space.", "Our own script averages the atoms' charges, and gives any maximum of the density on a bond between two like atoms of a non-metal or metalloid to those atoms.", "The remaining notes are on the crystal's structure and ground state.", "The gap of a halide in r²SCAN is typically 25 to 35% too narrow, by our tests.", "r²SCAN can choose the wrong magnetic order, or give one to a crystal that really has none."], "caution": "The crystal's structure or ground state is in some doubt; see the notes after the results.", "structure": {"cell": {"a": 5.986, "c": 3.598}, "sites": [["Na", "1a", 0, 0, 0], ["Ca", "1b", "1/3", "2/3", 0.2333], ["Gd", "1c", "2/3", "1/3", 0.7201], ["F", "3d", 0.0761, 0.6914, 0.7291], ["F", "3d", 0.3955, 0.0895, 0.2226]], "relaxed_in": "r²SCAN", "starting_structure": "a calculated one, made by putting other elements into a structure from the Materials Project or the Crystallography Open Database and relaxing it with the learned potential PET-OMat"}, "values": {"mean_charges_e": {"Na": 0.91, "Ca": 1.7, "Gd": 2.34, "F": -0.82}, "mean_basin_volumes_Å3": {"Na": 8.4, "Ca": 11.0, "Gd": 13.2, "F": 13.2}}, "ground_state": {"method": "r²SCAN", "program": "our DFT code", "energy_above_hull_meV_per_atom": 0, "magnetic_order": "antiferromagnetic", "kind_of_order_is_decided_in_this_method": false}, "notes_on_the_results": {"notes": ["The remaining notes are on the crystal's structure and ground state.", "The magnetic order is undecided, since the lowest states are too close to rank with confidence.", "The gap depends on the order: in r²SCAN and on the same k-points, another state, with a net moment of 7.0 μB per formula unit, has a gap that is 0.12 eV narrower."]}, "run_times": {"this_property": ["Our DFT code, r²SCAN single point with Bader charges (18 atoms, 192 k-points, spin-polarised): 23 s on 16 vCPUs (AMD EPYC)."]}}